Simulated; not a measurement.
{"material": "amorphous Ta₇₉La₁₄Al₇ oxide", "family": "optical oxide films and glasses", "design": {"base": "Ta", "second": "Al", "second_percent": 7, "third": "La", "third_percent": 14, "fourth": null, "fourth_percent": 0}, "nominal_atomic_percent": {"Al": 2.13, "La": 4.26, "O": 69.6, "Ta": 24.01}, "method": "One cell of this glass, which learned potentials quenched from the melt and DFT then relaxed. One cell's values scatter about the glass's. Springs kept the hot anions from pairing. So fast a quench leaves more disorder than a real glass has, and the composition may really crystallise or unmix. VASP then calculated the cells in r²SCAN+rVV10 at one k-point, without spin. A cell counts as relaxed if no force is over 0.15 eV/Å. A learned potential proposes how the ions follow a strain or a field, and directions in which it slides are pinned. That can leave one cell's modulus a fifth too high. The moduli are Voigt's averages, an upper bound. Neighbours are counted within 1.32 times the cation's usual distance to its three nearest anions, and their means are over the cations. The mean bond length averages each kind of bond's median. The formation energy is from the elements' crystals and molecules, whose runs had their own cutoff and k-meshes, with no correction. The electrons' responses are plain r²SCAN's. The spectrum is of independent electrons on a finer mesh, with the empty bands raised by HSE06's shift. Tauc's line is fitted where α is 30,000 to 200,000 per cm, and no gap is given where it ends well below the cells' lowest transitions. The index is at 633 nm, from ε∞ in a finite field, with that spectrum's dispersion.", "check_against_measurements": {"summary": "Against measurements on dense films and bulk glasses of oxides and oxynitrides, this method's mean error, and its root-mean-square error in a change, were: density 1% low and 5% (45 cases); Young's modulus 18% low and 21% (29 cases); index 1% high and 3% (34 cases); dielectric constant κ 3% low and 37% (76 cases); Tauc gap 13% low and 23% (31 cases, and 1 with no value). Over amorphous materials of all sorts, they were 1% high and 2% for 50 bond lengths, and 1% high and 13% for 53 coordination numbers. No formation energy or thermal conductivity was compared.", "properties": {"density": {"bar": "met", "least_change_taken_as_resolved": "12%"}, "Young's modulus": {"bar": "missed, with an error in a change of 21% (23% among films), against a bar of 11% and 64% for predicting no change", "least_change_taken_as_resolved": "26%"}, "refractive index": {"bar": "missed, with an error in a change of 4.1% among films, against a bar of 3.5% and 19% for predicting no change", "least_change_taken_as_resolved": "7%"}, "dielectric constant κ": {"bar": "missed, with an error in a change of 37% (45% among films), against a bar of 15% and 90% for predicting no change", "least_change_taken_as_resolved": "57%"}, "Tauc gap": {"bar": "missed, with an error in a change of 23%, against a bar of 9% and 39% for predicting no change", "least_change_taken_as_resolved": "26%"}, "mean bond length": {"bar": "missed, with an error in a change of 2.7% among films, against a bar of 2% and 22% for predicting no change", "least_change_taken_as_resolved": "4%"}, "mean coordination number": {"bar": "missed, with an error in a change of 13% (15% among films), against a bar of 10% and 69% for predicting no change", "least_change_taken_as_resolved": "17%"}}}, "atoms_in_the_cell": {"Al": 2, "La": 4, "O": 69, "Ta": 24}, "density_g_per_cm3": 7.07, "youngs_modulus_gpa": 72.509, "mean_coordination": 5.733, "mean_bond_length_angstrom": 2.042, "formation_energy_ev_per_atom": -3.134, "bulk_modulus_gpa": 59.973, "shear_modulus_gpa": 27.92, "failures": [], "structure_from_the_learned_potential": {"cubic_cell_side_angstrom": 11.354, "positions_angstrom": {"Al": [[5.571, 4.419, 5.813], [3.192, 5.438, 0.329]], "La": [[0.37, 1.732, 6.684], [7.619, 9.215, 10.348], [0.175, 8.143, 3.493], [7.684, 7.109, 4.658]], "O": [[5.136, 0.398, 5.426], [7.231, 6.922, 10.947], [4.523, 0.685, 8.684], [11.29, 4.134, 6.013], [9.846, 7.847, 5.706], [0.724, 2.63, 11.107], [10.549, 1.926, 4.726], [9.051, 11.174, 0.065], [3.841, 1.978, 10.984], [2.486, 7.771, 3.092], [9.329, 2.344, 7.162], [0.202, 7.31, 7.456], [0.826, 9.112, 1.045], [2.476, 4.575, 10.364], [6.538, 8.172, 6.526], [3.246, 5.065, 4.305], [2.037, 2.518, 5.07], [7.898, 0.335, 6.003], [7.48, 5.177, 1.791], [0.113, 5.793, 9.497], [1.31, 9.838, 7.911], [0.764, 6.431, 4.927], [7.979, 0.535, 2.895], [3.389, 7.992, 5.918], [6.481, 2.423, 1.626], [2.643, 0.625, 6.97], [5.318, 6.76, 8.837], [9.537, 5.226, 7.736], [2.01, 0.513, 9.716], [7.905, 4.879, 9.572], [5.308, 11.261, 2.757], [4.924, 5.582, 0.172], [10.249, 10.116, 2.695], [8.936, 3.443, 3.121], [4.398, 8.961, 1.422], [10.191, 3.339, 9.737], [9.555, 6.906, 2.83], [6.854, 9.745, 4.126], [4.262, 9.358, 7.964], [7.195, 7.845, 2.2], [2.597, 7.076, 0.264], [9.985, 10.572, 7.181], [0.596, 9.545, 5.301], [1.315, 3.247, 8.167], [2.78, 0.008, 4.207], [0.142, 0.376, 0.356], [9.709, 5.824, 0.085], [6.298, 4.837, 4.227], [9.382, 8.54, 0.515], [9.231, 7.821, 9.165], [2.229, 1.98, 1.983], [4.905, 6.01, 6.182], [8.852, 2.178, 0.544], [9.994, 0.768, 9.171], [2.899, 4.554, 1.777], [7.46, 10.625, 8.586], [6.934, 10.177, 1.107], [5.532, 3.792, 9.563], [2.956, 9.525, 10.214], [7.028, 4.232, 6.831], [4.055, 2.312, 3.623], [0.578, 3.993, 3.197], [2.797, 11.061, 1.122], [6.754, 2.275, 4.333], [7.324, 2.017, 8.702], [5.177, 7.658, 3.717], [9.364, 5.331, 4.982], [6.34, 0.759, 10.91], [4.562, 3.059, 6.296]], "Ta": [[8.572, 0.439, 7.786], [5.395, 1.862, 9.761], [0.84, 4.057, 9.689], [6.056, 5.6, 10.103], [10.442, 3.678, 4.304], [11.164, 9.092, 6.839], [7.112, 3.625, 2.958], [2.928, 10.617, 8.481], [10.47, 10.044, 0.951], [10.808, 6.06, 6.163], [2.138, 1.259, 0.072], [2.707, 8.872, 0.553], [6.806, 0.37, 4.519], [8.267, 3.639, 8.01], [9.594, 6.093, 9.544], [2.462, 3.632, 3.31], [7.535, 0.817, 1.127], [8.532, 6.669, 1.312], [3.543, 0.629, 2.739], [4.927, 7.707, 7.15], [3.559, 6.982, 4.352], [5.97, 9.24, 2.497], [3.64, 1.589, 5.659], [10.254, 1.672, 10.773]]}}, "structure_relaxed_by_dft": {"cubic_cell_side_angstrom": 11.246, "positions_angstrom": {"Al": [[5.507, 4.413, 5.743], [3.211, 5.26, 0.281]], "La": [[0.33, 1.573, 6.56], [7.35, 9.223, 10.199], [0.142, 8.199, 3.499], [7.647, 7.089, 4.635]], "O": [[5.13, 0.374, 5.46], [7.068, 6.997, 10.912], [4.439, 0.768, 8.619], [0.053, 4.094, 5.836], [9.86, 7.793, 5.557], [0.679, 2.604, 11.049], [10.454, 1.837, 4.581], [8.938, 11.128, 0.007], [3.805, 1.88, 11.042], [2.426, 7.823, 2.975], [9.262, 2.432, 7.045], [11.159, 7.17, 7.574], [0.715, 8.937, 1.012], [2.586, 4.352, 10.19], [6.528, 8.029, 6.527], [3.18, 5.035, 4.212], [2.018, 2.439, 5.023], [7.924, 0.408, 5.885], [7.459, 5.056, 1.58], [0.328, 5.721, 9.447], [1.279, 9.618, 7.946], [1.054, 6.556, 5.049], [7.93, 0.554, 2.854], [3.316, 8.035, 5.945], [6.307, 2.363, 1.537], [2.582, 0.521, 6.942], [5.197, 6.678, 8.79], [9.555, 5.182, 7.552], [1.988, 0.49, 9.675], [7.94, 5.136, 9.349], [5.271, 11.094, 2.796], [4.924, 5.495, 0.231], [10.098, 10.05, 2.675], [8.792, 3.414, 3.07], [4.405, 8.813, 1.348], [10.072, 3.335, 9.607], [9.571, 6.82, 2.7], [6.867, 9.616, 4.133], [4.32, 9.298, 8.013], [7.124, 7.648, 2.298], [2.532, 6.866, 0.259], [9.925, 10.547, 7.083], [0.602, 9.57, 5.345], [1.278, 3.098, 8.026], [2.78, 11.171, 4.276], [0.107, 0.358, 0.363], [9.654, 5.984, 11.099], [6.252, 4.846, 4.153], [9.144, 8.511, 0.494], [9.135, 8.001, 9.009], [2.099, 1.854, 2.069], [4.743, 5.97, 6.099], [8.688, 2.224, 0.507], [9.942, 0.774, 9.035], [2.923, 4.338, 1.699], [7.331, 10.552, 8.38], [6.917, 10.032, 1.172], [5.649, 3.737, 9.554], [2.895, 9.369, 10.202], [6.954, 4.26, 6.781], [4.018, 2.237, 3.593], [0.553, 3.964, 3.066], [2.678, 10.851, 1.201], [6.634, 2.268, 4.23], [7.345, 2.003, 8.667], [4.981, 7.656, 3.759], [9.381, 5.315, 4.866], [6.256, 0.563, 10.755], [4.51, 3.049, 6.238]], "Ta": [[8.464, 0.532, 7.708], [5.291, 1.843, 9.799], [0.889, 3.946, 9.562], [6.06, 5.598, 10.049], [10.337, 3.597, 4.186], [10.999, 9.033, 6.831], [6.973, 3.624, 2.842], [2.878, 10.465, 8.479], [10.309, 9.942, 0.919], [10.806, 5.963, 6.054], [2.035, 1.181, 0.174], [2.644, 8.647, 0.646], [6.761, 0.363, 4.46], [8.196, 3.672, 7.988], [9.741, 6.284, 9.2], [2.431, 3.55, 3.282], [7.43, 0.801, 1.099], [8.494, 6.632, 1.2], [3.49, 0.537, 2.771], [4.869, 7.643, 7.112], [3.336, 6.968, 4.388], [5.915, 9.072, 2.525], [3.617, 1.527, 5.67], [10.108, 1.681, 10.661]]}}, "run_times": ["melt and quench on the learned potential PET-MAD-S 1.6 (with VASP's single points, to correct its pressure), 6 runs (98 to 99 atoms): 8,064 to 13,897 s each on 4 vCPUs (AMD EPYC).", "r²SCAN+rVV10 relaxation in VASP, 6 runs (98 to 99 atoms): 634 to 4,164 s each on 16 vCPUs (AMD EPYC).", "r²SCAN response to a field in VASP, 4 runs (98 to 99 atoms): 1,457 to 3,545 s each on 16 vCPUs (AMD EPYC, Intel Xeon).", "r²SCAN+rVV10 force constants in VASP, 4 runs (98 to 99 atoms): 847 to 2,436 s each on 16 vCPUs (AMD EPYC).", "r²SCAN+rVV10 elastic constants in VASP, 6 runs (98 to 99 atoms): 1,095 to 2,403 s each on 16 vCPUs (AMD EPYC, Intel Xeon).", "HSE06 levels in VASP, 4 runs (98 to 99 atoms): 264 to 620 s each on 16 vCPUs (AMD EPYC, Intel Xeon).", "r²SCAN optical spectrum in VASP, 4 runs (98 to 99 atoms): 631 to 1,606 s each on 16 vCPUs (AMD EPYC, Intel Xeon)."]}